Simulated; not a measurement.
{"formula": "AgSnO(AsO4)", "space_group": "C2/c", "property": "self-trapping of a carrier as a small polaron", "of": {"carrier": "electron"}, "method": {"name": "r²SCAN supercell at one k-point, searched from several distortions in PBEsol, with the carrier's self-interaction avoided by taking its energy from an orbital of the distorted, neutral cell and its forces from a run with a twentieth of it", "program": "VASP 6.6.1, with our DFT code for the permittivities", "known_error": "In 34 cases in oxides and halides, of which only three were free holes, it agreed with measurement on whether a carrier traps itself."}, "notes": ["A starting distortion around a single atom was calculated for Sn and As, and for no other element.", "Only a few of the crystal's bonds and sites were distorted, so a trap elsewhere isn't ruled out.", "The values leave out spin–orbit coupling.", "The remaining notes are on the crystal's structure and ground state.", "r²SCAN puts Cu's and Ag's filled d levels too high, so such a compound's gap is typically 0.8 to 1.5 eV too narrow, and can close."], "structure": {"cell": {"a": 6.998, "b": 9.05, "c": 7.32, "beta": 114.95}, "sites": [["Ag", "4e", 0, 0.3321, 0.25], ["Sn", "4a", 0, 0, 0], ["As", "4e", 0, 0.6819, 0.25], ["O", "4e", 0, 0.0788, 0.25], ["O", "8f", 0.1032, 0.2114, 0.6235], ["O", "8f", 0.1838, 0.4315, 0.9159]], "relaxed_in": "r²SCAN", "starting_structure": "a calculated one from the Alexandria database"}, "values": {"trapping_energy_eV": 0.0}, "ground_state": {"method": "r²SCAN", "program": "our DFT code", "energy_above_hull_meV_per_atom": 2, "magnetic_order": "none"}, "notes_on_the_results": {"notes": ["The supercell has 80 atoms, and its images lie 10.4 Å apart. In that cell, at one mean-value k-point, away from Γ, VASP relaxed three starting distortions with PBEsol, in which none bound the electron, and then the likeliest of them with r²SCAN. In r²SCAN, at that k-point, the undistorted cell's lowest empty orbital is 50% on O, 27% on Sn, 12% on As and 11% on Ag, counting only what lies within spheres about the atoms, which would miss much of it if it is s-like.", "No self-trapped electron was found. From the likeliest starting structure it spread too far to count as localised in both functionals, even when the forces that it exerts on the atoms were artificially increased. So the trapping energy is given as 0. A large polaron, wider than the cell, isn't ruled out."]}, "run_times": {"this_property": ["Our DFT code, r²SCAN single point (16 atoms, 45 k-points): 6 s on 4 vCPUs (AMD EPYC).", "Our DFT code, r²SCAN DFPT Γ-point phonons, permittivity and Born charges with their ground state (16 atoms, 120 k-points, further k-points of its own for the field's response): 1.8 min on 16 vCPUs (AMD EPYC).", "pydefect, finite-size charge corrections: 2 s on 4 vCPUs (AMD EPYC)."]}}